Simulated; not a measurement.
{"formula": "Sc2RhSi2", "space_group": "C2/m", "property": "relaxed structure and formation energy", "method": {"name": "r²SCAN", "program": "dft", "known_error": "On alloys and other crystals with few anions or none in our tests, it missed measured formation enthalpies by 0.05 eV per atom and volumes by 1.5% on average. Its competing phases and elements may have used any of our builds. Put on one zero, their energies agreed within 0.13 meV per atom in nine of ten, but about one magnetic run in fifty ended in another state."}, "notes": ["A learned potential took the relaxation's first steps, and DFT finished it. No distortion of lower symmetry was looked for, except any that an order of spins or orbitals brings, so the crystal may be unstable against one.", "The hull is built from a list of measured and predicted phases of these elements, in the same method. Most of those were relaxed by a learned potential and then loosely by DFT, which in a few left the potential's cell as it was.", "In our tests the cohesive energies of 22 transition metals missed by 0.4 eV per atom on average, and a compound carries its elements' errors in proportion.", "The states at the Fermi level are averaged over about 0.1 eV.", "A label such as Sc1 counts that element's sites, in the structure's order.", "The formation energy is relative to hcp Sc (ferromagnetic in r²SCAN, unlike the real metal; the moments lower that metal by about 40 meV per Sc atom), fcc Rh and diamond Si."], "structure": {"cell": {"a": 10.076, "b": 4.032, "c": 9.511, "beta": 118.28}, "sites": [["Sc", "4i", 0.0018, 0, 0.1751], ["Sc", "4i", 0.1818, 0, 0.6068], ["Rh", "4i", 0.2756, 0, 0.1299], ["Si", "4i", 0.363, 0, 0.9308], ["Si", "4i", 0.4825, 0, 0.6198]], "relaxed_in": "r²SCAN", "before_relaxation": {"source": "a calculated one from the Alexandria database", "space_group": "C2/m", "cell": {"a": 10.106, "b": 4.045, "c": 9.515, "beta": 118.16}, "sites": [["Sc", "4i", 0.003, 0, 0.1762], ["Sc", "4i", 0.182, 0, 0.6058], ["Rh", "4i", 0.276, 0, 0.1307], ["Si", "4i", 0.3637, 0, 0.9302], ["Si", "4i", 0.4815, 0, 0.6193]]}}, "values": {"formation_energy_eV_per_atom": -1.043, "energy_above_hull_meV_per_atom": 18, "cohesive_energy_eV_per_atom": 5.61, "band_gap_eV": 0.0, "states_at_fermi_level_per_eV_per_atom": 0.5, "unenhanced_sommerfeld_coefficient_mJ_per_K2_per_mol_of_atoms": 1.18, "density_g_per_cm3": 4.86, "volume_Å3_per_atom": 17.01, "magnetic_order": "none", "dimensions_of_bonding": 3, "is_polar": false, "nearest_neighbours_Å": {"Rh–Si": 2.36, "Si–Si": 2.43, "Sc–Si": 2.74}, "neighbours": {"Sc1": "6 Si (2 at 2.76, 2 at 2.87 and 2 at 2.89 Å), 4 Rh (3 at 2.92 and 1 at 2.99 Å) and 5 Sc at 3.31 to 3.62 Å [1 more Si at 3.32 Å]", "Sc2": "6 Si at 2.74 to 2.97 Å, 2 Rh at 3.08 Å and 7 Sc at 3.24 to 3.62 Å", "Rh": "4 Si (2 at 2.36, 1 at 2.44 and 1 at 2.47 Å), 6 Sc (3 at 2.92, 1 at 2.99 and 2 at 3.08 Å) and 2 Rh at 3.04 Å", "Si1": "3 Rh (2 at 2.36 and 1 at 2.44 Å), 1 Si at 2.43 Å and 5 Sc (1 at 2.74, 2 at 2.87 and 2 at 2.89 Å)", "Si2": "1 Si at 2.47 Å, 1 Rh at 2.47 Å and 7 Sc at 2.76 to 2.97 Å"}, "lowest_mixture_of_other_formulas": [{"formula": "Sc3RhSi3", "space_group": "Pnma", "share_of_atoms": 0.7, "formation_energy_eV_per_atom": -1.013, "structure_is_from": "the Materials Project"}, {"formula": "ScRhSi", "space_group": "Pnma", "share_of_atoms": 0.3, "formation_energy_eV_per_atom": -1.174, "structure_is_from": "the Materials Project"}], "energy_above_that_mixture_meV_per_atom": 18}, "notes_on_the_results": {"notes": ["Another structure of this formula, one built by analogy with a form of Y₂MgSi₂, in space group P4/mbm, lies 2 meV per atom above the crystal, which counts as a tie, and its volume is about 3% smaller.", "The relaxed crystal is itself among the listed phases, one built by analogy with a form of Sc₂CoSi₂.", "No lower state came from starting with parallel or opposed spins."]}, "run_times": {"relaxation_and_ground_state": ["The learned potential PET-MAD, first guess at the structure, which DFT may not use (10 atoms): 9 s on 4 vCPUs (AMD EPYC).", "r²SCAN single point, 5 runs (10 atoms): from 8 s (225 k-points, light settings) to 18 s (72 k-points, spin-polarised) on 4 vCPUs (AMD EPYC), summing to 66 s.", "r²SCAN single point, 9 runs: from 11 s (10 atoms, 225 k-points, spin-polarised, light settings) to 29 s (20 atoms, 120 k-points, spin-polarised, light settings) on 16 vCPUs (AMD EPYC), summing to 2.5 min.", "r²SCAN relaxation (10 atoms, 240 k-points, 6 steps): 13 s on 16 vCPUs (AMD EPYC).", "r²SCAN single point with band energies (10 atoms, 288 k-points, bands at 348 k-points): 14 s on 16 vCPUs (AMD EPYC).", "Together these used 53 vCPU-minutes."]}}